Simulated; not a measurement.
{"formula": "CaIn2F8", "space_group": "C2/m", "property": "point defect", "of": {"defect": "Ca on In's site"}, "method": {"name": "r²SCAN supercell at one k-point, searched from several starting structures in PBEsol, corrected for its size, and set against HSE06's band edges", "program": "VASP 6.6.1, with our DFT code for the band edges and the permittivity, and pydefect 0.10.1 for the correction"}, "notes": ["Charges from +1 to −1 were calculated, in a supercell of 88 atoms whose images lie 11.5 Å apart. There, at one mean-value k-point, away from Γ, VASP relaxed ten defect structures with PBEsol, and then, with r²SCAN, the best at each charge that the defect held. A relaxation stops, often at its first step in the second functional, once it is predicted to gain under 4 meV more in the first or 8 meV in the second, and that gain is counted. One that runs out of steps may have up to 50 meV left. The size correction (after Kumagai and Oba) uses a static permittivity of 5.0 to 10.6 by axis.", "Each charge's spin was chosen at a k-point that splits degenerate levels, and in PBEsol unless another came close there, so a higher one may be the true one. Only the nearest neighbours are listed, so longer bonds may be left out. HSE06 often makes so wide a gap too narrow, by a few tenths of an eV or, in the widest, by over 2 eV, so levels may lie further from one edge or both than is given, and one just inside the true gap may be missed. The edges' error also passes into the formation energies of charged states, and of those with a shallow or localised carrier.", "The remaining notes are on the crystal's structure and ground state.", "The gap of a halide in r²SCAN is typically 25 to 35% too narrow, by our tests."], "caution": "Some of these results are doubtful; see the notes after them.", "structure": {"cell": {"a": 8.886, "b": 6.689, "c": 5.512, "beta": 103.21}, "sites": [["Ca", "2a", 0, 0, 0], ["In", "4i", 0.3192, 0, 0.5561], ["F", "4i", 0.1883, 0, 0.811], ["F", "4i", 0.438, 0, 0.2683], ["F", "8j", 0.1433, 0.1921, 0.3206]], "relaxed_in": "r²SCAN", "starting_structure": "a calculated one from the Alexandria database"}, "values": {"host_band_gap_eV": 6.9, "stable_charges": [0, -1], "further_charges_may_be_stable": true, "transition_levels": [{"charges": "0/-1", "above_valence_band_eV": 1.96, "below_conduction_band_eV": 4.94}], "formation_energy_with_fermi_level_at_valence_band_top_eV": {"0": 2.03, "-1": 3.98}, "formation_energy_with_fermi_level_in_mid_gap_eV": 0.53, "growth_for_these_energies": {"favours_the_defect": "most", "chemical_potentials_from_elements_at_0_K_eV": {"Ca": -10.55, "In": -7.95}, "in_equilibrium_with": ["the phases into which the crystal would decompose, in its place", "F₂ gas at 1000 K and 1 bar", "solid CaF₂ from the Materials Project", "solid InF₃ from the Materials Project"]}, "opposite_growth": {"chemical_potentials_from_elements_at_0_K_eV": {"Ca": -5.29, "In": -0.05}, "in_equilibrium_with": ["the phases into which the crystal would decompose, in its place", "solid CaF₂ from the Materials Project", "solid InF₂ from Alexandria"], "adds_to_formation_energy_eV": 2.63}, "unpaired_electrons": {"0": 1, "-1": 0}, "capture_of_a_carrier": {"charge_before": 0, "captures": "electron", "zero_phonon_line_eV": 4.94, "relaxation_energy_eV": 2.62, "mean_phonon_energy_meV": 55, "huang_rhys_factor": 47.7, "classical_barrier_to_nonradiative_capture_eV": 0.52, "emission_peak_if_radiative_eV": 2.32, "emission_width_at_300_K_eV": 1.01}}, "ground_state": {"method": "r²SCAN", "program": "our DFT code", "energy_above_hull_meV_per_atom": 33, "magnetic_order": "none"}, "notes_on_the_results": {"notes": ["Aligned by the mean electrostatic potential, HSE06's valence-band top lies 1.09 eV below r²SCAN's, and its conduction-band bottom 0.37 eV above r²SCAN's, whose gap is 5.45 eV with the supercell's settings. Unless it is said below, a deep level stays put while those edges move, so its depth changes by that edge's shift.", "At a charge of −1, it has 7 F at 2.15 to 2.35 Å, where In had 7 F at 2.02 to 2.20 Å. At a charge of 0, with one unpaired electron and 95% of the atoms' spin on two F, it has 7 F at 2.21 to 2.44 Å, where In had 7 F at 2.02 to 2.20 Å, and lies 0.4 Å off the site. At a charge of +1, with two unpaired electrons and 60% of the atoms' spin on three F, it has 7 F at 2.25 to 2.44 Å, where In had 7 F at 2.02 to 2.20 Å, and lies 0.4 Å off the site.", "These energies put the crystal 33 meV per atom above its competing phases of other formulas, so it is taken as level with them, which narrows the chemical potentials' range or fixes them.", "At a charge of 0 the defect can capture an electron from the conduction-band bottom, which frees 4.94 eV. The atoms then move, by 6.2 amu^½ Å in mass-weighted distance, and give 2.62 eV to phonons, so the emission peaks at 2.32 eV. Of that relaxation, 0.55 eV is the correction for the cell's size, mostly for the ions' polarisation beyond it. The motion and its forces are only those within the cell. By the forces that set off that motion, the phonons' mean energy is 55 meV, and so the Huang–Rhys factor is 48. That makes the band 0.89 eV wide at half its height in the cold, and 1.01 eV at 300 K. The two states' parabolas cross 0.52 eV up, which is the classical barrier to capture without light. Any error in HSE06's gap passes into these energies. Stiff modes rule the phonons' mean energy, so the Huang–Rhys factor is a lower bound. The electron is taken from its band's edge, though by this method it first traps itself in this crystal, by 0.52 eV, which would lower the zero-phonon line by as much. In our tests in GaN, this method's emission peaks were 0.15 to 0.9 eV too low.", "At a charge of +1, but for the move of the valence-band top to HSE06's, holes are bound hardly more deeply than in the perfect crystal, if at all, and may lie on the host. So that charge isn't counted. Whether a charge more positive than 0 is stable isn't known, since that turns on an energy that this method can't give.", "These numbers aren't settled, and are only for information. With the Fermi level at the valence-band top, the formation energy came out at 1.00 eV at a charge of +1. Counted from the valence-band top, the runs put the level (+1/0) at 1.03 eV.", "F₂ is taken as no richer than at 1000 K and 1 bar, and all else is at 0 K. With the Fermi level less than 2.92 eV below the conduction-band bottom its energy is below zero, so it would form until it had pushed the Fermi level back."], "on_the_method": {"known_error": "This sort of defect wasn't checked systematically, but donors' levels deeper than 0.1 eV were 0.4 eV from measured ones on average, and anion vacancies' 0.6 eV; formation energies were 0.5 eV off for Schottky and Frenkel pairs, nearly all in halides, and a like calculation of neutral oxygen vacancies was 0.8 eV off."}}, "run_times": {"this_property": ["Our DFT code, r²SCAN single point (11 atoms, 60 k-points): 13 s on 4 vCPUs (Intel Xeon).", "Our DFT code, HSE06 single point (11 atoms, 36 k-points): 15 s on 16 vCPUs (AMD EPYC).", "Our DFT code, r²SCAN single point with band energies (11 atoms, 147 k-points, bands at 4 k-points): 11 s on 4 vCPUs (Intel Xeon).", "Our DFT code, r²SCAN DFPT Γ-point phonons, permittivity and Born charges with their ground state (11 atoms, 60 k-points, further k-points of its own for the field's response): 20 s on 16 vCPUs (AMD EPYC).", "pydefect, finite-size charge corrections, 11 runs: 2 to 4 s each on 4 vCPUs, summing to 29 s.", "Its runs, timed or not, include those on the perfect crystal, and any on an element, but not those behind its hull of competing phases."]}}